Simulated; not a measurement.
{"formula": "LaCeAg2O2Te2", "space_group": "P4mm", "property": "magnetic ground state among collinear orders", "method": {"name": "r²SCAN", "program": "dft", "known_error": "On compounds of Ce, Yb and the actinides in our tests, it told rightly whether a magnet has a net moment or is an antiferromagnet in 29 of 41, and gave moments to 30 of 43 that have no magnetic order. Its competing phases and elements may have used any of our builds. Put on one zero, their energies agreed within 0.13 meV per atom in nine of ten, but about one magnetic run in fifty ended in another state."}, "notes": ["The moments are spins alone, and a site's is that within a sphere whose radius is about 0.4 of its atom's shortest bond.", "The values with spin–orbit coupling rest on a further run, with no atom moved and the spins started along c. All the others leave it out. A small change in Ce's spin doesn't show that the coupling matters little.", "r²SCAN leaves the 4f electron of trivalent Ce at the Fermi level, which can make an insulator a metal. A partly filled 4f shell has several states in r²SCAN, and a calculation can end in one that is up to 0.1 eV per atom above the lowest.", "The moment on Ce is the spin alone, without the orbital moment, which opposes the spin and is usually larger."], "caution": "Some of these results are doubtful; see the notes after them.", "values": {"magnetic_order": "antiferromagnetic", "kind_of_order_is_decided_in_this_method": false, "net_moment_μB_per_formula_unit": 0.0, "site_moments_μB": {"Ce": [0.94, -0.94]}, "with_spin_orbit": {"sizes_of_spin_moments_μB": {"Ce": 0.93}}, "without_it_on_the_same_k_points": {"sizes_of_spin_moments_μB": {"Ce": 0.94}}, "list_of_orders": [{"order": "spins opposed in half of the Ce–Ce pairs at 4.21 Å and all at 9.99 Å", "energy_meV_per_magnetic_atom": -85}, {"order": "the ground state's order (spins opposed in half of the Ce–Ce pairs at 4.21 Å and none at 9.99 Å)", "energy_meV_per_magnetic_atom": -85}, {"order": "parallel spins", "energy_meV_per_magnetic_atom": 0}, {"order": "spins opposed in none of the Ce–Ce pairs at 4.21 Å and all at 9.99 Å", "energy_meV_per_magnetic_atom": 0.1}, {"order": "spins opposed in all of the Ce–Ce pairs at 4.21 Å and none at 9.99 Å", "energy_meV_per_magnetic_atom": 153}]}, "structure": {"cell": {"a": 4.218, "c": 9.97}, "sites": [["Ag", "2c", 0.5, 0, 0], ["La", "1a", 0, 0, 0.3856], ["Ce", "1b", 0.5, 0.5, 0.6163], ["O", "2c", 0.5, 0, 0.503], ["Te", "1a", 0, 0, 0.8011], ["Te", "1b", 0.5, 0.5, 0.1998]], "relaxed_in": "r²SCAN", "starting_structure": "a calculated one from the Open Quantum Materials Database"}, "ground_state": {"method": "r²SCAN", "program": "dft", "energy_above_hull_meV_per_atom": 1}, "notes_on_the_results": {"notes": ["A run with spin–orbit coupling can settle in several states, so it was started both afresh and from the saved density of a run without the coupling. The start from the density gives the values with the coupling, since it ended 86 meV per Ce atom below the fresh start, which had a gap of 0.62 eV. These starts can't rule out a still lower state. Each run that read the density was on the DFT code, and its time includes a repeat of the run that saved it.", "By their coarse meshes of k-points, the list's energies can be several meV off.", "The magnetic order is undecided, since the states that were compared may fill their orbitals differently. The values are for the one that ends lowest. Spins are opposed in half of the Ce–Ce pairs at 4.22 Å and in all at 5.96 Å. The spins form alternating (100) layers, 4.2 Å apart.", "This is the lowest state found from seven collinear starts. The list's distances and energies, per Ce, are from rougher runs with fewer k-points, on the structure relaxed from parallel spins. With the two compared states relaxed and with the full k-points, this state lies 87 meV per Ce below parallel spins. The list leaves out further states, from +153 up. In the list, the state at +153 is a metal.", "In our runs on such 4f spins, the parallel order and the best opposed one mostly lie within a few meV, so a difference this large probably comes from another filling of the 4f orbitals. So the order is in doubt.", "Beside the open 4f shell of trivalent Ce, the gap in r²SCAN usually opens at the 4f levels, and one of this size was typically a third of HSE06's in our tests."]}}